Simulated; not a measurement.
{"formula": "MgNiCo2O6", "space_group": "P-1", "property": "Bader charges", "method": {"name": "r²SCAN+U (U = 2.4 eV on Ni and 2.3 eV on Co), with Bader's analysis of the density", "program": "our DFT code", "known_error": "In our tests on over 100 crystals, our DFT code's and VASP's mean charges of an element differed by 0.01 e in the median, and by about 0.3 e at most, in perchlorates, where our DFT code's match a calculation with all the electrons."}, "notes": ["Sites are numbered by element in the order of the structure's list, and are given only where an element's atoms differ by 0.05 e or more.", "A Bader charge is not an oxidation state: in a salt it's usually smaller, and in an alloy it also counts how the atoms share the space.", "Our own script averages the atoms' charges, and gives any maximum of the density on a bond between two like atoms of a non-metal or metalloid to those atoms.", "The remaining notes are on the crystal's structure and ground state.", "The crystal's structure is within 0.1 Å of space group C2/m.", "In our tests on oxides, the gap in r²SCAN with a U missed measured ones by 0.5 eV on average, and was about as often too wide as too narrow.", "r²SCAN+U can choose the wrong magnetic order, or give one to a crystal that really has none.", "With a U, an order of the d orbitals can distort a crystal far more than it really does."], "values": {"mean_charges_e": {"Mg": 1.76, "Ni": 1.34, "Co": 1.65, "O": -1.07}, "charges_of_unlike_sites_e": {"O1": -0.87, "O2": -1.05, "O3": -1.28}, "mean_basin_volumes_Å3": {"Mg": 4.5, "Ni": 8.7, "Co": 6.8, "O": 12.4}}, "structure": {"cell": {"a": 2.852, "b": 5.914, "c": 6.335, "alpha": 103.28, "beta": 102.42, "gamma": 90.19}, "sites": [["Mg", "1a", 0, 0, 0], ["Ni", "1c", 0, 0.5, 0], ["Co", "2i", 0.32, 0.176, 0.6522], ["O", "2i", 0.1498, 0.6241, 0.3345], ["O", "2i", 0.1789, 0.0417, 0.3454], ["O", "2i", 0.4898, 0.2389, 0.9643]], "relaxed_in": "r²SCAN+U (U = 2.4 eV on Ni and 2.3 eV on Co)", "starting_structure": "a calculated one from the Materials Project"}, "ground_state": {"method": "r²SCAN+U", "program": "our DFT code", "energy_above_hull_meV_per_atom": 133, "magnetic_order": "antiferromagnetic"}, "notes_on_the_results": {"notes": ["The remaining notes are on the crystal's structure and ground state.", "The crystal's relaxation began in space group C2/m with 10 atoms in the primitive cell, and didn't keep that symmetry.", "Another structure of this formula, one from the Materials Project in space group Cm, lies 8 meV per atom below the crystal."]}, "run_times": {"this_property": ["Our DFT code, r²SCAN+U single point with Bader charges (20 atoms, 210 k-points, spin-polarised): 96 s on 16 vCPUs (AMD EPYC)."]}}